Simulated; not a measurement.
{"step": "SiH3Cl* → SiH2Cl* + H*", "covered_by": "(CH3)3CN*, 4 in the cell, or 2.4 a nm²", "face": "tetragonal MoSi₂(112)", "about": "Part of a network of reactions for the thermal atomic layer deposition of MoSi2 on itself. The slab was cut from the crystal at rev-vdW-DF2's lattice (a = 3.215, c = 7.867 Å), and is 8.3 Å thick, with its lowest 57% of atoms held and Si outermost. In rev-vdW-DF2 it had the lowest surface energy of 19 endings of 9 low-index faces that aren't polar, each in its smallest cell, at chemical potentials midway between those of the film's equilibria with its two neighbouring solids. In rev-vdW-DF2's tests of this slab with Cl, CO and an adatom, a finer k-mesh than the energies' moved an energy of adsorption by up to 0.02 eV (1.8%), a wider cell (where the site was the same) by 0.03 eV (2.3%), and more held layers by 0.09 eV (7.4%), where the percentages are of those energies' mean size. Its outer atoms shift off their symmetric places, in patterns that lie within 0.02 eV a cell of one another. The film is taken to be this form of the crystal, though it may grow in another, or be amorphous.", "method": "Plane-wave PAW DFT in our DFT code. rev-vdW-DF2 made the structures and vibrations, from starts that learned potentials proposed, and r²SCAN+rVV10, optB88-vdW and RPBE are single points on those structures. optB88-vdW is close kin to rev-vdW-DF2, so their agreement shows little. RPBE has no dispersion, so it binds large fragments too weakly, to the slab and to each other. A star marks what is adsorbed. Energies are electronic, with no zero-point energy unless they say so. PET-MAD ran with D3 dispersion. The slab is Mo32Si80, with its lowest 64 atoms held, in a cell of 1.65 nm² by 27.5 Å, with a dipole correction. Its k-mesh is 2×2 shifted for structures and 2×2 shifted for energies, which are extrapolated from a Gaussian smearing of 0.2 eV. Each energy had a search for lower electronic states. rev-vdW-DF2's also tested for a magnet, and the other methods have spin only where it found one. In a bond or a structure the slab's atoms are marked (s) and the layer's (l), and z is from the slab's highest atom under the layer alone. Atoms count as bonded within 1.22 times the sum of their covalent radii plus 0.1 Å, and hollows of different stacking aren't told apart. Wavenumbers are with the slab held still, so by the reduced mass the stretch of a bond to one of its atoms is too low, by up to about half where that atom is much the lighter. The layer is held still too, so the stretch of a heavy atom's bond to one of its light atoms can be several times too low. The layer's copies are spectators, and whatever the equation names is added to them. Every structure has that same count, which stay whole on the slab but are arranged anew, and its energy is taken against the layer alone, as its own search arranged it, which needn't be the lowest way. What is added can squeeze the spectators into the rest of a small cell, which can cost more than on a wide face at this coverage. Only a metal atom that is added, bare or in a complex, may bond to spectators, and not if one of its ligands is their like. Any other bond to one counts as another species, and so as another step. Whether such a layer would form, or last at a process's temperature, isn't tested here. Each reactant and product is at its lowest found, in a cell of its own with the whole layer. But SiH3Cl* was sought by landing the free molecule, so a lower form may lie behind a barrier. A path may pass through such a form, and the values still count from the given one.", "the_layer_alone_in_rev-vdW-DF2": {"copies_by_their_bonds": {"N to 1 Mo and 2 Si": 4}}, "search": "The learned potential PET-MAD began 18 scans and 40 guesses with the bonds half made, tried tops in 112 further arrangements of the spectators, and refined the lowest. DFT tried 2 of its lowest paths, and a lower one may exist. Moves between sites, of the spectators too, are taken to be faster than the step.", "known_errors": ["Against 15 barriers of small molecules on Ru, Rh, Ir and NiAl, derived from measurements (three are those of functionals that match molecular beams, one of them RPBE), the mean absolute error was 0.41 eV (46% of the mean size) in rev-vdW-DF2, 0.50 (55%) in r²SCAN+rVV10, 0.35 (39%) in optB88-vdW and 0.16 (18%) in RPBE. On average rev-vdW-DF2 put the 7 from the gas 0.56 eV (77%) too low, the 5 splittings on the surface 0.29 eV (31%) too low and the 3 recombinations 0.28 eV (22%) too high. In rev-vdW-DF2, 29 differences between them of over 0.2 eV (0.87 on average) were 58% off, and 86% had the right sign. So rev-vdW-DF2 missed our pass mark (0.2 eV and 25%, with differences under 50% off and 85% right in sign). RPBE met it. Trends between faces are barely tested. No measured case had a halogen, a precursor or a large ligand, or was on Mo or a silicide.", "That check is of clean faces. Among spectators only two values were checked, water's binding among O on Ru and CO's barrier to burning among O on Rh (with 0.44 of a layer, against the measured 0.5), and the mean absolute error was 0.18 eV (20% of the mean size) in rev-vdW-DF2, 0.33 (37%) in r²SCAN+rVV10, 0.18 (21%) in optB88-vdW and 0.27 (30%) in RPBE. These are too few for a pass.", "A lower arrangement may exist. A fragment that is no step's reactant has seldom had such a start.", "Of 161 random states and tops on covered faces, a search twice as long from another seed found one lower by over 0.1 eV for 29 (18%), by 1.12 eV at most, and only a higher one for 25. It found one for 1 of the 2 that had none.", "In 14 random cases with no spin in the narrower cells, VASP's r²SCAN+rVV10 gave the saddles' heights over their two ends within 0.008 eV of this program's on average (1.0% of their mean size), and 0.04 eV at worst."], "outcome": "The top is a saddle that was converged on DFT's forces, with a negative curvature along its mode. DFT relaxations from its two sides gave the structures before and after it. Those could stop at 0.05 eV/Å, so either may be a shelf and no true minimum.", "top_above_the_reactants_eV": {"covered": {"rev-vdW-DF2": 0.59, "r²SCAN+rVV10": 0.56, "optB88-vdW": 0.65, "RPBE": 1.09, "range": "0.53 eV, 73% of their mean size (0.09 eV without RPBE)"}, "clean": {"rev-vdW-DF2": 0.33, "r²SCAN+rVV10": 0.36, "optB88-vdW": 0.41, "RPBE": 0.34}}, "top_above_the_free_molecule_eV": {"covered": {"rev-vdW-DF2": 0.25, "r²SCAN+rVV10": 0.22, "optB88-vdW": 0.2, "RPBE": 1.28, "range": "1.08 eV, 222% of their mean size (0.05 eV without RPBE)", "signs": "agree"}, "clean": {"rev-vdW-DF2": -0.01, "r²SCAN+rVV10": 0.01, "optB88-vdW": 0.01, "RPBE": 0.48}}, "top_above_the_products_eV": {"covered": {"rev-vdW-DF2": 1.44, "r²SCAN+rVV10": 1.59, "optB88-vdW": 1.45, "RPBE": 1.46, "range": "0.15 eV, 10% of their mean size (0.15 eV without RPBE)"}, "clean": {"rev-vdW-DF2": 1.41, "r²SCAN+rVV10": 1.6, "optB88-vdW": 1.49, "RPBE": 1.44}}, "reaction_energy_eV": {"covered": {"rev-vdW-DF2": -0.85, "r²SCAN+rVV10": -1.03, "optB88-vdW": -0.81, "RPBE": -0.37, "range": "0.66 eV, 86% of their mean size (0.22 eV without RPBE)", "signs": "agree"}, "clean": {"rev-vdW-DF2": -1.08, "r²SCAN+rVV10": -1.24, "optB88-vdW": -1.08, "RPBE": -1.09}}, "rise_of_the_top_from_the_clean_face_eV": {"rev-vdW-DF2": 0.26, "r²SCAN+rVV10": 0.21, "optB88-vdW": 0.18, "RPBE": 0.8, "range": "0.62 eV, 171% of their mean size (0.08 eV without RPBE)", "signs": "agree"}, "rates": {"about": "By transition-state theory, at kT/h over the highest in free energy of the top and the two sides, with no tunnelling, diffusion or count of equivalent paths. Where two fragments meet, a constant is per site, and is to be multiplied by both coverages. The adsorbate's atoms vibrate harmonically on a rigid slab, with imaginary modes and those under 50 cm⁻¹ raised to that, which understates the entropy of what is loosely bound. They leave out the layer's own vibrations and the entropy of its arrangements.", "°C": [200, 300, 400], "forward": {"rev-vdW-DF2_zero_point_change_to_the_top_eV": -0.05, "rev-vdW-DF2_prefactor_over_the_top_at_300_°C_per_s": "5.4e+10", "log10_rate_constant_per_s": {"rev-vdW-DF2": [5.0, 6.0, 6.7], "r²SCAN+rVV10": [5.4, 6.3, 6.9], "optB88-vdW": [4.4, 5.5, 6.3], "RPBE": [-0.3, 1.6, 3.0], "range": [5.7, 4.7, 3.9], "range_without_RPBE": [1.0, 0.8, 0.6]}}, "backward": {"rev-vdW-DF2_zero_point_change_to_the_top_eV": -0.05, "rev-vdW-DF2_prefactor_over_the_top_at_300_°C_per_s": "2.7e+12", "log10_rate_constant_per_s": {"rev-vdW-DF2": [-2.4, 0.2, 2.0], "r²SCAN+rVV10": [-4.0, -1.1, 0.9], "optB88-vdW": [-2.5, 0.1, 2.0], "RPBE": [-2.6, 0.1, 1.9], "range": [1.6, 1.3, 1.1], "range_without_RPBE": [1.6, 1.3, 1.1]}}, "from_the_gas": {"about": "Of an ideal gas that is trapped at every collision, and then either leaves or takes this step, on 15 sites a nm². It assumes a free way to where the path begins, which may be a ready hole in the layer, so the real chance may be orders of magnitude lower.", "collisions_per_site_and_s_at_10_Pa": [9900.0, 9000.0, 8300.0], "log10_chance_per_collision_if_the_way_in_is_free": {"rev-vdW-DF2": [-6.9, -6.4, -6.0], "r²SCAN+rVV10": [-6.6, -6.1, -5.7], "optB88-vdW": [-6.4, -5.9, -5.6], "RPBE": [-17.9, -15.5, -13.7], "range": [11.5, 9.6, 8.1], "range_without_RPBE": [0.5, 0.5, 0.4]}}}, "in_rev-vdW-DF2": {"apart": {"SiH3Cl*": "it lies clear of the slab", "H*": "H to 1 Si", "SiH2Cl*": "Si to 1 Si"}, "along_the_path": {"before": {"eV_against_the_top_on_the_structures_mesh": -0.59, "parting_Si1–H2_Å": 1.49, "bonded": "it lies clear of the slab"}, "top": {"eV_against_the_top_on_the_structures_mesh": 0.0, "parting_Si1–H2_Å": 1.73, "bonded": "Si to 1 Si; H to 1 Si"}, "after": {"eV_against_the_top_on_the_structures_mesh": -0.31, "parting_Si1–H2_Å": 2.6, "bonded": "Si to 1 Si; H to 1 Si"}}, "at_the_top": {"bonds_to_the_slab_Å": {"Si1–Si(s)": [2.55], "H2–Si(s)": [1.77]}, "own_bonds_Å": {"Si1–H2": 1.73, "Si1–H3": 1.5, "Si1–H4": 1.49, "Si1–Cl5": 2.18}, "bader_charge_e": -0.48, "bader_charges_e": {"Si1": 2.11, "H2": -0.56, "H3": -0.64, "H4": -0.64, "Cl5": -0.75}, "work_function_eV": {"the_layer_alone": 3.35, "with_it": 3.99}, "wavenumbers_cm-1": "68i 65 119 174 214 389 393 485 720 848 908 1003 1127 2067 2169", "to_the_nearest_spectators_Å": ["Si1–H(l) 2.63", "Si1–H(l) 2.72", "Si1–H(l) 2.97"], "structure_Å": "Si1 0.00 0.00 2.49; H2 -0.55 1.34 1.53; H3 -0.18 -1.27 3.27; H4 1.45 0.33 2.36; Cl5 -0.53 1.14 4.28; Si(s) -0.31 -0.99 0.16; Si(s) -0.85 1.45 -0.21; H(l) -2.47 -0.57 1.78; H(l) 1.20 -2.44 2.31; H(l) 1.55 2.53 2.45"}}, "notes": ["Some of the clean face's values are from a cell of another width.", "The two faces' tops are bound in unlike ways, so their difference includes a change of path.", "In RPBE the reactant lies above the free molecule at this structure, so barriers and rates from that state mean little there."], "doubts": ["Some of these results are doubtful; see the notes after them."], "notes_on_the_results": {"doubts": ["In rev-vdW-DF2 1 of 5 starts of SiH2Cl* on the clean face didn't stay as they were. The lowest of those became SiHCl* + H*, 0.42 eV below the given state, which may be short-lived."]}, "run_times": ["a search for a fragment's layers with the learned potential PET-MAD (224 atoms): 6,146 s on 16 vCPUs (AMD EPYC).", "anneals by molecular dynamics, and relaxations with a learned potential, and not DFT (168 atoms): 145 s on one shared H100.", "relaxations with a learned potential, and not DFT (168 atoms): 2 s on one shared H100.", "rev-vdW-DF2 relaxation of a slab in our DFT code, 2 runs (168 atoms): 158 to 233 s each on 16 vCPUs (AMD EPYC).", "rev-vdW-DF2 single point on a slab in our DFT code, with a search for lower electronic states, 3 runs (168 to 173 atoms): 53 to 275 s each on 16 vCPUs (AMD EPYC, Intel Xeon).", "a search for a fragment's poses with the learned potential PET-MAD (117 atoms): 269 s on 16 vCPUs (Intel Xeon).", "a search for a step's saddles with the learned potential PET-MAD, 2 runs (117 to 173 atoms): 2,237 to 2,536 s each on 16 vCPUs (AMD EPYC, Intel Xeon).", "a search for a fragment's poses among spectators with the learned potential PET-MAD (173 atoms): 670 s on 16 vCPUs (AMD EPYC).", "rev-vdW-DF2 search for a saddle and its ends in our DFT code, with the learned potential PET-MAD choosing the steps (173 atoms): 1,161 s on 16 vCPUs (AMD EPYC).", "r²SCAN+rVV10 single point on a slab in our DFT code, with a search for lower electronic states, 2 runs (168 to 173 atoms): 156 to 316 s each on 16 vCPUs (AMD EPYC, Intel Xeon).", "optB88-vdW single point on a slab in our DFT code, with a search for lower electronic states, 2 runs (168 to 173 atoms): 53 s each on 16 vCPUs (AMD EPYC).", "RPBE single point on a slab in our DFT code, with a search for lower electronic states, 2 runs (168 to 173 atoms): 41 to 96 s each on 16 vCPUs (AMD EPYC, Intel Xeon).", "rev-vdW-DF2 force constants of an adsorbate by finite differences in our DFT code (173 atoms): 647 s on 16 vCPUs (AMD EPYC)."]}